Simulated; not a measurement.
{"formula": "Hf3Zr3FeGa2", "space_group": "P-62m", "property": "magnetocrystalline anisotropy and orbital moments", "method": {"name": "r²SCAN with spin–orbit coupling, in the projected form, by second variation, summed by tetrahedra", "program": "dft", "known_error": "On 20 ferromagnetic metals in our tests, given their measured structures and orders, it had the measured easy direction for 16 and the anisotropy constant within a factor of two for 10, but another order can reverse its sign. r²SCAN has no unique form for spins that can tilt. On 60 random magnets with small cells, in the DFT code but with smearing, older PAW data and coarser k-meshes, the spin–orbit part in its multicollinear form, which we trust less, differed from the projected form's by a median of 21%, and had the other sign for 6. In the projected form, second variation came within 10% of self-consistent runs for 56 of the 58 of those that had both."}, "notes": ["With so heavy an element, second variation can be a third off a self-consistent result.", "The anisotropy is for 0 K, and includes the dipolar energy. We haven't tested the orbital moments against measurements.", "The remaining notes are on the crystal's structure and ground state.", "r²SCAN puts the magnetic metals Cr, Fe and Co too low in energy beside many of their compounds, so one that has been made can seem unstable, most of all where that element is among its competing phases.", "r²SCAN can give a metal moments that are too large, or that the real one lacks, and can choose the wrong order."], "caution": "The crystal's structure or ground state is in some doubt; see the notes after the results.", "values": {"anisotropy_constant_MJ_per_m3": 0.033, "anisotropy_energy_meV_per_magnetic_atom": 0.036, "hard_axis": "b", "direction_is_clear_of_the_k_point_error": false, "orbital_moments_μB": {"spins along c": {"Hf": -0.005, "Zr": -0.006, "Fe": 0.037}, "spins along [210]": {"Hf": -0.008, "Zr": -0.002, "Fe": 0.022}}}, "structure": {"cell": {"a": 7.75, "c": 3.394}, "sites": [["Hf", "3f", 0.2479, 0, 0], ["Zr", "3g", 0.5995, 0, 0.5], ["Fe", "1b", 0, 0, 0.5], ["Ga", "2c", "1/3", "2/3", 0]], "relaxed_in": "r²SCAN", "starting_structure": "a calculated one from the Open Quantum Materials Database"}, "ground_state": {"method": "r²SCAN", "program": "dft", "energy_above_hull_meV_per_atom": 35, "magnetic_order": "antiferromagnetic"}, "notes_on_the_results": {"notes": ["In the calculated order, spins are parallel out to 6.79 Å, and opposed in 2/3 of the Fe–Fe pairs at 7.75 Å and in 2/3 at 8.46 Å. The real crystal's pattern can be another.", "Spin–orbit coupling is added to the collinear state by second variation. In r²SCAN the spin moments within atomic spheres are Hf ±0.07 and ±0.04; Zr ±0.06 and ±0.02; Fe ±1.40 μB.", "The easiest direction comes out as c. Spins along [210] cost 0.036 meV per magnetic atom more, and along b, the hardest, 1.796. The barrier between the first two is K = 0.033 MJ/m³, to within about 0.060 from the k-points and how they are summed. K is too near its error, so which direction is easier isn't settled. The order has less symmetry than the crystal, and this is for the domain whose spins are reversed by the shortest step along [110] and kept by that along b.", "In meV per magnetic atom, the energy along [210] less that along c is made of +0.088 from spin–orbit coupling in second variation with smearing, −0.058 from removing the smearing and +0.007 from the dipolar fields between the atoms (without a sample's shape). Half the change in each element's spin–orbit energy is Hf −0.035, Zr +0.040, Fe +0.102, Ga +0.000. That splits what two elements cause together equally between them, and would add up to the first part if second order were exact. The shares leave out what removing the smearing adds, so they are at best a rough guide to which element causes the anisotropy.", "Orbital moments are means over a site's atoms, projected on orthogonalised (Löwdin) atomic orbitals, in second variation, and positive where parallel to the atom's spin.", "The dipolar part is summed over the spin density of the run without spin–orbit coupling. It leaves out each atom's field on itself, taking an atom to be all the points that lie nearest to it. With touching spheres as the atoms, it would be +0.006 meV per magnetic atom, in place of +0.007.", "In its projected form, r²SCAN sees the spin density only along the direction that is being tested, so a tilt of the spins away from that direction has no exchange field.", "The finest k-mesh has 1,320 points. The directions' energies are summed on it by tetrahedra, which have no smearing but converge more slowly with the k-mesh. The density, the spin and orbital moments and the elements' shares have a Gaussian smearing of 0.1 eV. The PAW data and the cutoff, of 561 eV, are the defaults of the DFT code.", "The remaining notes are on the crystal's structure and ground state.", "In its magnetic order, a distortion shifts atoms by up to 0.02 Å, which is averaged out in the structure that is given."]}, "run_times": {"this_property": ["r²SCAN single point (18 atoms, 165 k-points, spin-polarised): 60 s on 16 vCPUs (Intel Xeon).", "NumPy and SciPy, dipolar sum over the spin density: 5 s on 16 vCPUs (Intel Xeon).", "r²SCAN single point with force-theorem magnetic anisotropy, continued from the converged state (18 atoms, 165 k-points, 1,320-point k-mesh for the non-self-consistent bands, spin-polarised): 13 min on 16 vCPUs (Intel Xeon).", "Together these used 3.6 vCPU-hours."]}}